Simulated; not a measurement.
{"property": "formation energy and charge levels of a defect in a 2D semiconductor or insulator", "host": "monolayer GaSe (GaSe type)", "formula": "GaSe", "defect": "Si on a site of Ga", "symbol": "Si_Ga", "series": ["Atoms on a site of Ga, in monolayer GaSe, with what is put in changing", "Monolayers with Si on the site of a cation, with the host changing"], "method": "Plane-wave PAW DFT in our DFT code, on a free-standing monolayer that repeats only in its plane, with no symmetry and no vibrations. r²SCAN+rVV10 made 69 rough relaxations in a cell of 48 sites at one k-point, from different sites, remade bonds, random moves and net spins, and from the lowest neutral shapes among 120 relaxations in the learned potential PET-MAD and in another. r²SCAN+rVV10 relaxed the lowest few at each charge in the main cell of 144 sites at Γ, and HSE06, which has no dispersion here, relaxed the lowest few of those, and each charge's shape at the next. r²SCAN+rVV10 also tried HSE06's lowest. rev-vdW-DF2 relaxed only r²SCAN+rVV10's lowest, or failing that HSE06's. Each of these three functionals has its own lattice, which is held. Forces were brought under 0.025 eV/Å. The charges from −2 to +2 were tried. The screened hybrid is a single point on HSE06's structure. It is r²SCAN with a share of exact exchange that follows the sheet's calculated screening, from 13% at short range to 100% at long range. Spin–orbit coupling is only in the values that name it, which are single points with any moment along the normal. Each listed charge's lowest state in the main cell was tested by our DFT code's search for lower electronic states. A charged cell is corrected to a lone defect by our own form of the dielectric-slab correction (after Komsa and others, Phys. Rev. X 4, 031044), with r²SCAN+rVV10's static polarisabilities and the far atoms' potentials.", "lab_check_and_known_error": "This kind missed its lab check for levels, sites and ionisation energies, and passed it for the type of doping. The levels were measured by tunnelling in Mo and W dichalcogenides on substrates, while these sheets are free, and are themselves uncertain by 0.1 to 0.35 eV. With spin–orbit shifts added, HSE06's one-electron levels missed 21 measured depths by 0.30 eV on average (14% of the gap, against a mark of 10%), mostly by being shallower, and ordered 87% of clearly different pairs rightly. Its charge transition levels missed 12 by 0.29 eV (15%), the screened hybrid's by 0.27 (14%), and both ordered only 55% rightly. HSE06 had the measured type of doping in 24 of 26 cases, and the site, shape or spin in 10 of 14, some of them measured on thicker crystals, and two hosts' ionisation energies missed by 3% on average. Before doubtful measurements were set aside those were 25 of 29, 10 of 15 and, for three hosts, 6%. No formation energy was checked against a measurement. In r²SCAN+rVV10, and mostly in Mo and W dichalcogenides, a cell about twice as large moved formation energies and levels by 0.02 eV on average (under 1% of the mean energy or gap), though a shallow carrier's can move by 0.2. In that functional VASP repeated 49 formation energies to 0.02 eV on average (0.7% of their mean size), and 99 levels to under 0.01 eV (0.3% of the gap). In 59 cases from across this kind, a search with three times the starts found an HSE06 state that was over 0.1 eV lower (4% of a typical gap) at 10 of 195 charges, by up to 0.85 eV, though at none in a Mo or W dichalcogenide.", "definitions": "A defect counts as named while its guests stay near their sites and no other atom leaves its own by most of a bond. Other defects of the same atoms, such as swaps, weren't searched in full. Charge transition levels are thermodynamic, between the lowest shapes and spins found at each charge, and include the weakly screened energy of charging a sheet in vacuum. Of the band gaps, only the screened hybrid's and G₀W₀'s have that energy too, so a level just beyond another method's edge (a negative depth) can be inside a free sheet's gap. The screened hybrid's depths can be a few tenths of an eV too large, as its gap is mostly wider than G₀W₀'s and lacks spin–orbit coupling. A substrate or a dielectric would narrow the gap, and make donors and acceptors shallower. A carrier spreads over the cell if its mean weight on the outer half of the atoms is over 60% of that on all. A charge that is only such a carrier isn't counted, and a method that doesn't hold a charge has no value for its levels. A defect that is positive at mid-gap acts as a donor, and one that is negative as an acceptor, while a neutral one may still be a deep trap. There two charges are given where a level lies within 0.1 eV, and a neutral defect's spread carrier counts as given up. The screening length is 2π times the in-plane polarisability. One-electron levels are Kohn–Sham eigenvalues above that method's valence band, aligned by the far atoms with no charge correction. They're among the ten bands on either side of the last filled one, less those that spread over the cell. Without spin or spin–orbit coupling each holds two electrons. HSE06's solid reservoirs have r²SCAN+rVV10's cells, which are scaled to its own minimum unless they hold layers, chains or molecules. In a limit that is rich in one of the host's elements, the monolayer sets the other's, and no further compound is considered. A method in which the monolayer is unstable against its elements has no such limits. Heights count from the bent sheet, and nearest atoms are in Å from the defect's middle, with z along the normal. Moments are Hirshfeld's. A small v is a vacancy.", "notes": ["Si_Ga(0) ended with another shape in rev-vdW-DF2 than it started with.", "At the charge +2, r²SCAN+rVV10 didn't hold a further hole at the defect.", "In r²SCAN+rVV10 the level to the charge -2 lies well inside the conduction band, and isn't listed."], "host_values": {"lattice_constants_Å": {"HSE06": [3.776], "r²SCAN+rVV10": [3.751], "rev-vdW-DF2": [3.793]}, "bonds_in_HSE06_Å": {"Ga–Ga": [2.46], "Ga–Se": [2.47]}, "band_gap_eV": {"HSE06": 2.85, "screened hybrid": 3.74, "r²SCAN+rVV10": 2.59, "rev-vdW-DF2": 1.86, "r²SCAN+rVV10 with spin–orbit coupling": 2.57, "G₀W₀ from r²SCAN, on HSE06's structure": 3.68}, "valence_band_from_the_vacuum_eV": {"HSE06": -6.31, "screened hybrid": -6.79, "r²SCAN+rVV10": -6.08, "rev-vdW-DF2": -6.02, "r²SCAN+rVV10 with spin–orbit coupling": -6.06}, "static_screening_length_in_r²SCAN+rVV10_Å": 37.5, "carriers_trapped_by_the_perfect_sheet": {"about": "In the same cells and methods, the sheet with no defect was searched for a pair of holes or of electrons that traps itself, from joined atoms and broken bonds, and in HSE06 for a single carrier, from a few distortions. A positive depth means that they are lower trapped than in the band, and a negative one that the state is metastable. No barrier to trapping was calculated, and none of this was checked against a measurement.", "states": [{"carriers": "two electrons", "structure_in_HSE06": "One Ga lies 0.44 Å inwards and 0.91 Å sideways from a site of Ga, with 2 Ga at 2.42 and 2.65 Å and 2 Se at 2.49 Å. From it, that site's other neighbours are 1 Se at 3.48 Å. One Ga lies 0.45 Å inwards and 0.92 Å sideways from a site of Ga, with 2 Ga at 2.42 and 2.65 Å and 2 Se at 2.48 and 2.50 Å. From it, that site's other neighbours are 1 Se at 3.50 Å. Those two sites are 4.51 Å apart.", "transition": "(0/-2)", "below_the_conduction_band_eV": {"HSE06": -0.55, "screened hybrid": -0.11, "r²SCAN+rVV10": -0.57}}, {"carriers": "a hole", "structure_in_HSE06": "No bond is made or broken. The largest moment is 0.08 μB, on Se.", "transition": "(+1/0)", "above_the_valence_band_eV": {"HSE06": -0.27, "screened hybrid": 0.17}}, {"carriers": "two holes", "structure_in_HSE06": "Of the host's atoms, these have drawn apart: Ga–Ga from 2.46 to 4.26 Å.", "transition": "(+2/0)", "above_the_valence_band_eV": {"HSE06": -0.57, "screened hybrid": -0.21, "r²SCAN+rVV10": -0.91}}]}, "formation_energy_eV_per_formula_unit": {"HSE06": -1.42, "r²SCAN+rVV10": -1.26, "rev-vdW-DF2": -1.06}}, "formation_energy_when_neutral_eV": {"caution": "Some of these results are doubtful; see the notes after them.", "from diamond-structure Si and solid Ga (Cmce)": {"HSE06": 2.21, "r²SCAN+rVV10": 2.12, "rev-vdW-DF2": 1.73}, "on the two limits": "They are lower bounds, since a guest's own compounds with the host's elements may form first, which can raise them by several eV.", "Ga-rich, with Si from diamond-structure Si": {"HSE06": 2.21, "r²SCAN+rVV10": 2.12, "rev-vdW-DF2": 1.73}, "Se-rich, with Si from diamond-structure Si": {"HSE06": 0.79, "r²SCAN+rVV10": 0.86, "rev-vdW-DF2": 0.67}, "notes_on_the_results": {"caution": ["In rev-vdW-DF2 a carrier spreads over the cell, unlike in HSE06."]}}, "charge_with_the_Fermi_level_at_mid_gap": {"HSE06": "+1", "screened hybrid": "+1", "r²SCAN+rVV10": "+1", "rev-vdW-DF2": "+1"}, "charges_stable_within_the_gap": {"HSE06": [1, -1], "screened hybrid": [1, -1]}, "charge_transition_levels": [{"transition": "(+1/0)", "caution": "Some of these results are doubtful; see the notes after them.", "from_the_vacuum_eV": {"HSE06": -4.12, "screened hybrid": -4.19, "r²SCAN+rVV10": -4.21, "rev-vdW-DF2": -4.56, "r²SCAN+rVV10 with spin–orbit coupling": -4.21}, "above_the_valence_band_eV": {"HSE06": 2.19, "screened hybrid": 2.6, "r²SCAN+rVV10": 1.88, "rev-vdW-DF2": 1.46, "r²SCAN+rVV10 with spin–orbit coupling": 1.85}, "below_the_conduction_band_eV": {"HSE06": 0.66, "screened hybrid": 1.14, "r²SCAN+rVV10": 0.71, "rev-vdW-DF2": 0.4, "r²SCAN+rVV10 with spin–orbit coupling": 0.72}, "notes_on_the_results": {"caution": ["In rev-vdW-DF2 a carrier spreads over the cell, unlike in HSE06. In HSE06 the charge 0 is never the lowest (negative U)."]}}, {"transition": "(0/-1)", "caution": "Some of these results are doubtful; see the notes after them.", "from_the_vacuum_eV": {"HSE06": -4.2, "screened hybrid": -4.24, "r²SCAN+rVV10": -4.13, "rev-vdW-DF2": -4.13, "r²SCAN+rVV10 with spin–orbit coupling": -4.13}, "above_the_valence_band_eV": {"HSE06": 2.11, "screened hybrid": 2.56, "r²SCAN+rVV10": 1.95, "rev-vdW-DF2": 1.89, "r²SCAN+rVV10 with spin–orbit coupling": 1.93}, "below_the_conduction_band_eV": {"HSE06": 0.74, "screened hybrid": 1.18, "r²SCAN+rVV10": 0.64, "rev-vdW-DF2": -0.03, "r²SCAN+rVV10 with spin–orbit coupling": 0.64}, "notes_on_the_results": {"caution": ["In rev-vdW-DF2 a carrier spreads over the cell, unlike in HSE06. In HSE06 the charge 0 is never the lowest (negative U)."]}}, {"transition": "(+1/-1)", "from_the_vacuum_eV": {"HSE06": -4.16, "screened hybrid": -4.21, "r²SCAN+rVV10": -4.17, "rev-vdW-DF2": -4.34, "r²SCAN+rVV10 with spin–orbit coupling": -4.17}, "above_the_valence_band_eV": {"HSE06": 2.15, "screened hybrid": 2.58, "r²SCAN+rVV10": 1.91, "rev-vdW-DF2": 1.68, "r²SCAN+rVV10 with spin–orbit coupling": 1.89}, "below_the_conduction_band_eV": {"HSE06": 0.7, "screened hybrid": 1.16, "r²SCAN+rVV10": 0.68, "rev-vdW-DF2": 0.19, "r²SCAN+rVV10 with spin–orbit coupling": 0.68}}], "agreement_of_the_methods": "HSE06, r²SCAN+rVV10 and rev-vdW-DF2 agree on the sign of the formation energy from the elements, and span 0.48 eV, or 22% of the largest. HSE06, screened hybrid, r²SCAN+rVV10 and rev-vdW-DF2 agree on its charge at mid-gap. From the vacuum, the 4 functionals' (+1/0) levels span 0.44 eV, or 15% of HSE06's gap. From the vacuum, the 4 functionals' (0/-1) levels span 0.11 eV, or 4% of HSE06's gap. From the vacuum, the 4 functionals' (+1/-1) levels span 0.18 eV, or 6% of HSE06's gap.", "states": [{"charge": 1, "method": "HSE06", "net_spin_μB": 0, "structure": "One Si lies on a site of Ga, with 3 Se at 2.33 Å and 1 Ga at 2.45 Å.", "Bader_charges_e": ["Si +1.43"], "one_electron_levels_in_the_gap_eV": {"HSE06": ["2.82 (×2): empty, 51% on Ga, 40% on Se, 8% on Si"], "r²SCAN+rVV10 with spin–orbit coupling": ["2.41 (×6): empty"]}, "charge_correction_eV": 0.73, "nearest_atoms": ["Si 0.00 0.00 1.21", "Se -1.80 -1.04 2.25", "Se 0.00 2.08 2.25", "Se 1.80 -1.04 2.25", "Ga 0.00 0.00 -1.24", "Ga 1.96 3.28 1.17", "Ga -1.86 -3.34 1.17", "Ga -3.82 0.05 1.17", "Ga -1.96 3.28 1.17"]}, {"charge": 0, "method": "HSE06", "net_spin_μB": 1, "structure": "One Si lies 0.06 Å sideways from a site of Ga, with 3 Se at 2.36 (×2) and 2.60 Å and 1 Ga at 2.45 Å.", "largest_moments_μB": ["Si 0.24", "Se 0.23", "Ga 0.14", "Se 0.07", "Se 0.07"], "Bader_charges_e": ["Si +1.00"], "one_electron_levels_in_the_gap_eV": {"HSE06": ["1.85: up, filled, 48% on Se, 28% on Ga, 24% on Si", "2.73: down, empty, 51% on Se, 36% on Ga, 13% on Si"], "r²SCAN+rVV10 with spin–orbit coupling": ["1.78: filled", "2.42: empty"]}, "nearest_atoms": ["Si 0.00 0.00 1.18", "Se 1.79 -1.11 2.25", "Se -1.79 -1.11 2.26", "Ga 0.00 -0.29 -1.25", "Se 0.00 2.20 2.57", "Ga -1.85 3.21 1.31", "Ga 1.85 3.21 1.31", "Ga 1.85 -3.33 1.12", "Ga -1.85 -3.32 1.12", "Ga 3.78 -0.02 1.17", "Ga -3.78 -0.02 1.17"]}, {"charge": -1, "method": "HSE06", "net_spin_μB": 0, "structure": "One Si lies 0.51 Å inwards and 1.25 Å sideways from a site of Ga, with 1 Ga at 2.37 Å and 2 Se at 2.38 Å. From it, that site's other neighbours are 1 Se at 3.84 Å.", "Bader_charges_e": ["Si +0.62"], "one_electron_levels_in_the_gap_eV": {"HSE06": ["0.04: filled, 64% on Se, 36% on Ga", "0.17: filled, 71% on Se, 28% on Ga", "1.04: filled, 40% on Se, 30% on Ga, 30% on Si"], "r²SCAN+rVV10 with spin–orbit coupling": ["0.02 (×4): filled", "0.22 (×2): filled", "1.00 (×2): filled"]}, "charge_correction_eV": 0.72, "nearest_atoms": ["Si 0.54 0.31 0.71", "Se -0.52 1.78 2.25", "Se 1.29 -1.34 2.25", "Ga -0.59 -0.34 -1.27", "Se -2.44 -1.41 2.43", "Ga 1.40 2.98 1.23", "Ga 3.29 -0.28 1.24", "Ga 1.35 2.92 -1.21", "Ga 3.21 -0.29 -1.20", "Se 3.29 1.90 2.41", "Se 1.36 -1.41 -2.42", "Se -0.54 1.89 -2.42", "Ga -2.46 -3.48 1.30", "Ga -4.25 -0.39 1.30", "Ga 1.30 -3.57 1.17", "Ga -2.44 2.92 1.17"], "next_states_found": [{"higher_by_eV": {"HSE06": 0.37}, "net_spin_μB": 0, "structure": "One Si lies 0.15 Å inwards and 0.17 Å sideways from a site of Ga, with 2 Se at 2.42 Å and 1 Ga at 2.44 Å. From it, that site's other neighbours are 1 Se at 3.19 Å. The sheet bends by 0.2 Å across the cell."}]}], "lowest_neutral_shapes_of_the_search": [{"method": "r²SCAN+rVV10, roughly, in the small cell", "above_the_lowest_eV": 0.0, "net_spin_μB": 1, "structure": "One Si lies 0.07 Å inwards and 0.33 Å sideways from a site of Ga, with 3 Se at 2.40 (×2) and 2.50 Å and 1 Ga at 2.41 Å."}, {"method": "r²SCAN+rVV10, roughly, in the small cell", "above_the_lowest_eV": 0.0, "net_spin_μB": 1, "structure": "One Si lies 0.10 Å sideways from a site of Ga, with 3 Se at 2.37 (×2) and 2.60 Å and 1 Ga at 2.43 Å."}, {"method": "r²SCAN+rVV10, roughly, in the small cell", "above_the_lowest_eV": 0.32, "net_spin_μB": 1, "structure": "One Si lies 0.07 Å outwards and 0.05 Å sideways from a site of Ga, with 3 Se at 2.30, 2.32 and 2.35 Å and 1 Ga at 2.44 Å."}], "run_times": ["r²SCAN+rVV10 single point in our DFT code (48 atoms): 17 s on 4 vCPUs (AMD EPYC).", "r²SCAN+rVV10 rough relaxations of the search, up to eight in turn, in our DFT code, 16 runs (48 atoms): 36 to 2,995 s each on 4 vCPUs (AMD EPYC, Intel Xeon).", "relaxations with a learned potential, and not DFT (48 atoms): 9 s on one shared H100.", "relaxations with the learned potential PET-MAD, and not DFT (48 atoms): 102 s on 16 vCPUs (AMD EPYC).", "r²SCAN+rVV10 single point in our DFT code, 5 runs (144 atoms): 62 to 171 s each on 16 vCPUs (AMD EPYC, Intel Xeon).", "r²SCAN+rVV10 relaxation in our DFT code, 10 runs (144 atoms): 146 to 854 s each on 16 vCPUs (AMD EPYC, Intel Xeon).", "HSE06 single point in our DFT code (144 atoms): 14 s on one H200.", "HSE06 relaxation in our DFT code, 7 runs (144 atoms): 13 to 42 s each on one H200.", "HSE06 search for a lower electronic state in our DFT code, 3 runs (144 atoms): 38 to 49 s each on one H200.", "r²SCAN+rVV10 search for a lower electronic state in our DFT code, 3 runs (144 atoms): 328 to 477 s each on 16 vCPUs (Intel Xeon).", "screened hybrid single point in our DFT code (144 atoms): 48 s on one H200.", "screened hybrid single point with a search for a lower electronic state in our DFT code, 3 runs (144 atoms): 56 to 129 s each on one H200.", "rev-vdW-DF2 single point in our DFT code (144 atoms): 47 s on 16 vCPUs (AMD EPYC).", "rev-vdW-DF2 relaxation with a search for a lower electronic state in our DFT code, 3 runs (144 atoms): 125 to 356 s each on 16 vCPUs (AMD EPYC, Intel Xeon).", "r²SCAN+rVV10 spin–orbit single point in our DFT code (144 atoms): 16 s on one H200.", "r²SCAN+rVV10 spin–orbit single point with a search for a lower electronic state in our DFT code, 3 runs (144 atoms): 14 to 44 s each on one H200."]}